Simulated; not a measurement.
{"material": "amorphous B₂Ca₂O₅ on GaN", "family": "amorphous insulators on GaN and silicon carbide", "design": {"channel": "GaN", "host": "Ca", "guest": "B", "share": 0.5, "nitrogen": 0}, "what": "one cell of amorphous B₂Ca₂O₅", "formula": "Ca28B28O70", "method": "Quenched from the melt with the learned potential PET-MAD, which also gave the vibrations, and relaxed with its cell in r²SCAN (our DFT code). The gap with vibrations is from one snapshot, so its difference from the gap at rest is noisy. A gap is at Γ. It passes over one filled level for every 20 anions, and up to as many empty ones that are spread over fewer than ten atoms. The optical permittivity is from r²SCAN in VASP.", "check_against_measurements": {"summary": "Barriers for holes were compared with 18 photoemission values from three groups, mostly of simple oxides on GaN. A change of insulator within one group's values was 0.63 eV off, against 1.03 eV for predicting no change, but among the metal oxides alone it was hardly better than predicting no change. Barriers for electrons failed the same check (1.6 eV off, no better than no change), and oxynitrides, the interface's own dipole and the other properties are unchecked.", "properties": {"barrier for holes": {"bar": "missed, with an error in a change of 0.63 eV, where 0.5 was allowed and predicting no change gives 1.03", "least_change_taken_as_resolved": "0.65 eV"}}, "failed": {"barrier for electrons": "an error in a change of 1.63 eV, against a bar of 0.50 and 1.60 for predicting no change"}}, "known_limit": "Against 12 measured cases on GaN and SiC, ten of this method's conduction edges were within about 0.8 eV, as often high as low. MgO's was about 3 eV too low, and that of an oxide of Al and Ti 1.5 eV too high. So a change in the barrier for electrons between insulators was no better than predicting none.", "caveats": ["By our own rule, a cell is partly crystallised if its cations' strongest Bragg peak is over half a perfect crystal's. Glassy ones have 0.15 to 0.4 of it, and some lie between.", "The hybrid's gaps of these glasses can miss those of real films by about 2 eV either way. Silica's is 9.9 eV against a measured 8.9 (Afanas'ev and Stesmans, 2000), and MgO's barriers on GaN are 2.3 eV for holes and 0.1 for electrons, against a measured 1.2 and 2.8 (Supardan and colleagues, 2019)."], "quench_ps": 14.7, "partly_crystallised": false, "density_g_cm3": 2.37, "optical_permittivity_zz": 2.473, "gap_ev": {"r2scan": 4.176, "hse06": 5.255, "dielectric_dependent_pbe0": 7.418, "dielectric_dependent_pbe0_with_vibrations": 7.194}, "cations": {"B": {"anions_around": 3.0, "median_bond_angstrom": 1.375}, "Ca": {"anions_around": 6.107, "median_bond_angstrom": 2.383}}, "largest_force_left_ev_angstrom": 0.022, "structure_from_learned_potential": {"lattice_angstrom": [[12.21, 0.0, 0.0], [0.0, 12.21, 0.0], [0.0, 0.0, 12.21]], "sites_fractional": [["B", 0.1833, 0.7623, 0.9715], ["Ca", 0.1034, 0.8376, 0.6842], ["Ca", 0.057, 0.4385, 0.9052], ["O", 0.809, 0.2849, 0.7895], ["O", 0.5511, 0.7959, 0.31], ["O", 0.9946, 0.2032, 0.3343], ["B", 0.1183, 0.938, 0.8795], ["O", 0.7805, 0.9946, 0.7872], ["O", 0.7359, 0.488, 0.9508], ["O", 0.6401, 0.8592, 0.5668], ["Ca", 0.6797, 0.9869, 0.0939], ["Ca", 0.5383, 0.4828, 0.0226], ["O", 0.5454, 0.3979, 0.3706], ["O", 0.6125, 0.4921, 0.199], ["B", 0.0556, 0.5605, 0.6975], ["Ca", 0.6843, 0.1468, 0.7434], ["B", 0.9712, 0.6314, 0.3097], ["O", 0.2843, 0.2147, 0.7634], ["Ca", 0.3053, 0.0907, 0.4129], ["O", 0.8767, 0.0957, 0.5201], ["Ca", 0.2395, 0.3459, 0.6179], ["Ca", 0.6031, 0.9593, 0.4058], ["O", 0.3837, 0.0526, 0.7195], ["B", 0.5259, 0.7122, 0.3776], ["O", 0.4655, 0.6387, 0.9425], ["O", 0.4331, 0.7198, 0.4484], ["O", 0.8717, 0.9244, 0.9474], ["O", 0.3594, 0.1537, 0.0004], ["Ca", 0.9246, 0.7489, 0.0973], ["O", 0.2534, 0.8363, 0.2406], ["O", 0.5401, 0.0183, 0.222], ["B", 0.9597, 0.9525, 0.0139], ["O", 0.9799, 0.5284, 0.7744], ["Ca", 0.5778, 0.7645, 0.8788], ["O", 0.5934, 0.2916, 0.6695], ["Ca", 0.2913, 0.2667, 0.1653], ["O", 0.9258, 0.8693, 0.763], ["O", 0.1488, 0.9995, 0.7965], ["O", 0.0432, 0.6655, 0.653], ["O", 0.3184, 0.5646, 0.4887], ["O", 0.1875, 0.2267, 0.3544], ["B", 0.2608, 0.8184, 0.3466], ["Ca", 0.4989, 0.527, 0.5269], ["O", 0.0586, 0.9852, 0.9665], ["Ca", 0.7029, 0.6565, 0.2518], ["Ca", 0.1283, 0.5797, 0.4899], ["B", 0.381, 0.6772, 0.0044], ["B", 0.3149, 0.8831, 0.5307], ["O", 0.4993, 0.1125, 0.388], ["B", 0.8354, 0.5293, 0.9849], ["B", 0.2861, 0.0844, 0.0475], ["Ca", 0.9297, 0.0267, 0.358], ["O", 0.1166, 0.0495, 0.3219], ["O", 0.7636, 0.9708, 0.2903], ["Ca", 0.9531, 0.2745, 0.5112], ["Ca", 0.5773, 0.2492, 0.4879], ["O", 0.2845, 0.8999, 0.4202], ["O", 0.7139, 0.6863, 0.7682], ["B", 0.2517, 0.4275, 0.0156], ["O", 0.3584, 0.4185, 0.0526], ["O", 0.2823, 0.7119, 0.9509], ["B", 0.3357, 0.6619, 0.4451], ["B", 0.8606, 0.9328, 0.829], ["O", 0.5913, 0.3137, 0.9728], ["O", 0.6446, 0.5523, 0.6416], ["O", 0.9763, 0.2676, 0.8877], ["B", 0.8976, 0.7831, 0.4194], ["B", 0.4756, 0.0913, 0.2773], ["O", 0.0742, 0.595, 0.2929], ["B", 0.6429, 0.6497, 0.691], ["B", 0.7755, 0.1477, 0.5151], ["O", 0.1374, 0.494, 0.6616], ["O", 0.8922, 0.6149, 0.2333], ["O", 0.1794, 0.3932, 0.2641], ["Ca", 0.6788, 0.426, 0.775], ["Ca", 0.2249, 0.6449, 0.1825], ["O", 0.9303, 0.867, 0.48], ["Ca", 0.8055, 0.3042, 0.9791], ["O", 0.2616, 0.8242, 0.6012], ["B", 0.5776, 0.4525, 0.2892], ["B", 0.0956, 0.1587, 0.3324], ["O", 0.2768, 0.1518, 0.581], ["Ca", 0.8087, 0.9399, 0.6081], ["Ca", 0.8923, 0.6843, 0.7921], ["O", 0.121, 0.3819, 0.4561], ["O", 0.2494, 0.7103, 0.3856], ["B", 0.6118, 0.2033, 0.9589], ["O", 0.7672, 0.2526, 0.4794], ["B", 0.5696, 0.8286, 0.6426], ["B", 0.4309, 0.9714, 0.6601], ["O", 0.9111, 0.4548, 0.0312], ["B", 0.4974, 0.3522, 0.6791], ["O", 0.698, 0.1546, 0.0129], ["B", 0.9247, 0.2729, 0.7836], ["O", 0.4054, 0.952, 0.5517], ["O", 0.2171, 0.3508, 0.9393], ["O", 0.6854, 0.0884, 0.5526], ["O", 0.509, 0.9069, 0.71], ["B", 0.1603, 0.3424, 0.3599], ["O", 0.585, 0.6186, 0.3857], ["O", 0.5505, 0.7222, 0.6766], ["Ca", 0.0304, 0.4585, 0.1766], ["O", 0.3038, 0.9726, 0.0462], ["O", 0.7571, 0.817, 0.1672], ["O", 0.5479, 0.8942, 0.9995], ["O", 0.8046, 0.7886, 0.3515], ["Ca", 0.1453, 0.9606, 0.1528], ["O", 0.1889, 0.1298, 0.0847], ["O", 0.8646, 0.637, 0.972], ["O", 0.3896, 0.6878, 0.1147], ["B", 0.3094, 0.1404, 0.6845], ["O", 0.4306, 0.3576, 0.5877], ["O", 0.9834, 0.2691, 0.6911], ["B", 0.7752, 0.8641, 0.2662], ["O", 0.3776, 0.1296, 0.2414], ["Ca", 0.4392, 0.0107, 0.909], ["O", 0.9562, 0.9393, 0.1228], ["O", 0.5549, 0.149, 0.8773], ["Ca", 0.4362, 0.8701, 0.1531], ["O", 0.4822, 0.4123, 0.7718], ["Ca", 0.4048, 0.2929, 0.8925], ["Ca", 0.1427, 0.176, 0.8891], ["O", 0.1213, 0.7544, 0.0629], ["O", 0.143, 0.8254, 0.8815], ["O", 0.9557, 0.6849, 0.4114], ["O", 0.1733, 0.4994, 0.0568]]}, "structure_after_r2scan": {"lattice_angstrom": [[11.884, 0.399, -0.037], [0.399, 12.456, -0.378], [-0.037, -0.378, 12.07]], "sites_fractional": [["B", 0.1907, 0.7632, 0.9559], ["Ca", 0.103, 0.844, 0.663], ["Ca", 0.0575, 0.4175, 0.8515], ["O", 0.7777, 0.2964, 0.8018], ["O", 0.5598, 0.7754, 0.3197], ["O", 0.9911, 0.1847, 0.3528], ["B", 0.1127, 0.9341, 0.8711], ["O", 0.7788, 0.0112, 0.7916], ["O", 0.7045, 0.5124, 0.9612], ["O", 0.6434, 0.8594, 0.5816], ["Ca", 0.6929, 0.9878, 0.0917], ["Ca", 0.5226, 0.4839, 0.055], ["O", 0.5668, 0.4145, 0.3718], ["O", 0.6328, 0.501, 0.2097], ["B", 0.0889, 0.5845, 0.7203], ["Ca", 0.6725, 0.1556, 0.7409], ["B", 0.9939, 0.6326, 0.2986], ["O", 0.237, 0.2209, 0.7698], ["Ca", 0.3148, 0.0994, 0.4109], ["O", 0.8903, 0.0903, 0.5445], ["Ca", 0.2423, 0.344, 0.619], ["Ca", 0.5999, 0.9554, 0.4198], ["O", 0.3652, 0.0687, 0.7278], ["B", 0.5381, 0.6963, 0.3836], ["O", 0.4751, 0.6066, 0.9163], ["O", 0.4494, 0.6966, 0.4595], ["O", 0.8619, 0.9303, 0.952], ["O", 0.34, 0.137, 0.9805], ["Ca", 0.9298, 0.7544, 0.086], ["O", 0.2774, 0.8378, 0.2239], ["O", 0.546, 0.0008, 0.2172], ["B", 0.9553, 0.9541, 0.0175], ["O", 0.0504, 0.5912, 0.8273], ["Ca", 0.6296, 0.7117, 0.9182], ["O", 0.578, 0.2932, 0.6575], ["Ca", 0.2732, 0.2562, 0.1572], ["O", 0.9192, 0.8692, 0.7651], ["O", 0.1293, 0.9967, 0.7895], ["O", 0.0582, 0.6686, 0.6528], ["O", 0.3019, 0.5847, 0.4919], ["O", 0.1838, 0.2215, 0.348], ["B", 0.2924, 0.8238, 0.3305], ["Ca", 0.4808, 0.5126, 0.5214], ["O", 0.0534, 0.9787, 0.9661], ["Ca", 0.7213, 0.6593, 0.2417], ["Ca", 0.1163, 0.5638, 0.4922], ["B", 0.395, 0.6598, 0.982], ["B", 0.3319, 0.9006, 0.5175], ["O", 0.5071, 0.1107, 0.3817], ["B", 0.8116, 0.5486, 0.9765], ["B", 0.2842, 0.0683, 0.0399], ["Ca", 0.9447, 0.0159, 0.3757], ["O", 0.1327, 0.04, 0.3268], ["O", 0.7714, 0.9687, 0.3177], ["Ca", 0.9549, 0.2699, 0.5272], ["Ca", 0.5872, 0.2558, 0.4617], ["O", 0.3304, 0.904, 0.4013], ["O", 0.7275, 0.6589, 0.7528], ["B", 0.2427, 0.4244, 0.0278], ["O", 0.3544, 0.3953, 0.0505], ["O", 0.2947, 0.7094, 0.9402], ["B", 0.3371, 0.6697, 0.4455], ["B", 0.854, 0.9405, 0.8324], ["O", 0.5844, 0.3214, 0.9587], ["O", 0.5936, 0.5526, 0.6593], ["O", 0.9532, 0.2604, 0.8919], ["B", 0.9099, 0.775, 0.4262], ["B", 0.4825, 0.0847, 0.2693], ["O", 0.1007, 0.5967, 0.2818], ["B", 0.6296, 0.6479, 0.697], ["B", 0.784, 0.1399, 0.5258], ["O", 0.14, 0.4904, 0.6753], ["O", 0.9148, 0.6261, 0.2164], ["O", 0.1341, 0.3728, 0.2534], ["Ca", 0.6216, 0.4293, 0.7923], ["Ca", 0.2383, 0.6595, 0.1677], ["O", 0.9485, 0.8547, 0.4918], ["Ca", 0.7865, 0.3238, 0.9925], ["O", 0.2664, 0.85, 0.5785], ["B", 0.6011, 0.4946, 0.316], ["B", 0.0985, 0.147, 0.3381], ["O", 0.2527, 0.1536, 0.5829], ["Ca", 0.8109, 0.9396, 0.6126], ["Ca", 0.9009, 0.693, 0.789], ["O", 0.1071, 0.3771, 0.4557], ["O", 0.273, 0.7237, 0.3676], ["B", 0.6078, 0.2092, 0.9649], ["O", 0.7745, 0.2403, 0.4885], ["B", 0.5734, 0.8403, 0.6621], ["B", 0.426, 0.9908, 0.6665], ["O", 0.9007, 0.4764, 0.999], ["B", 0.4682, 0.3333, 0.6505], ["O", 0.6897, 0.1709, 0.0341], ["B", 0.8949, 0.2885, 0.796], ["O", 0.4139, 0.9722, 0.5535], ["O", 0.1754, 0.3427, 0.9866], ["O", 0.6907, 0.0844, 0.5521], ["O", 0.5058, 0.9284, 0.7194], ["B", 0.1362, 0.332, 0.3533], ["O", 0.607, 0.5994, 0.383], ["O", 0.5554, 0.7432, 0.7031], ["Ca", 0.0381, 0.4737, 0.1371], ["O", 0.317, 0.9606, 0.0392], ["O", 0.7637, 0.8228, 0.1773], ["O", 0.574, 0.8746, 0.9961], ["O", 0.8122, 0.7861, 0.3613], ["Ca", 0.1514, 0.9521, 0.1476], ["O", 0.184, 0.1118, 0.0878], ["O", 0.8244, 0.6587, 0.9698], ["O", 0.4161, 0.6677, 0.0954], ["B", 0.2774, 0.146, 0.6907], ["O", 0.42, 0.3409, 0.5455], ["O", 0.9547, 0.3227, 0.7103], ["B", 0.7822, 0.8653, 0.2812], ["O", 0.3861, 0.1324, 0.2306], ["Ca", 0.4582, 0.993, 0.9069], ["O", 0.9534, 0.9434, 0.127], ["O", 0.5529, 0.1451, 0.8869], ["Ca", 0.454, 0.8578, 0.1395], ["O", 0.4111, 0.3747, 0.7419], ["Ca", 0.3905, 0.2752, 0.8906], ["Ca", 0.124, 0.1644, 0.9077], ["O", 0.1252, 0.7644, 0.048], ["O", 0.1544, 0.8266, 0.8666], ["O", 0.9677, 0.6741, 0.4094], ["O", 0.1914, 0.5228, 0.0539]]}, "run_times": ["r²SCAN and HSE06 on the channel's crystal in our DFT code (4 atoms): 11 s on 16 vCPUs (Intel Xeon).", "melt, quench and vibrations of the glass with PET-MAD, 6 runs (126 atoms): 2,785 to 2,914 s each on 4 vCPUs (AMD EPYC).", "r²SCAN relaxation of the glass in our DFT code, 6 runs (126 atoms): 351 to 1,269 s each on 16 vCPUs (AMD EPYC).", "levels of the glass in our DFT code, once with HSE06 and twice with dielectric-dependent PBE0, 6 runs (126 atoms): 346 to 601 s each on 16 vCPUs (AMD EPYC, Intel Xeon).", "melt and quench of the insulator on the channel with PET-MAD, 10 runs (303 atoms): 808 to 1,700 s each on 16 vCPUs (AMD EPYC, Intel Xeon).", "r²SCAN relaxation of the stack in our DFT code, 10 runs (393 atoms): 502 to 1,156 s each on 16 vCPUs (AMD EPYC, Intel Xeon)."]}